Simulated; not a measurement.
{"formula": "RbTlHg2Br6", "space_group": "C2/c", "property": "relaxed structure and formation energy", "method": {"name": "r²SCAN+rVV10", "program": "our DFT code"}, "notes": ["The values with spin–orbit coupling rest on a further run, with no atom moved. All the others leave it out. In our tests on six compounds, our DFT code and VASP differed by 0.01 eV per atom on average in the coupling's effect on the formation energy.", "The hull is built from a list of measured and predicted phases of these elements, in the same method. Most of those were relaxed by a learned potential and then loosely by DFT, which in a few left the potential's cell as it was.", "Without spin–orbit coupling, which lowers free atoms of Tl, Pb, Bi and Po, the cohesive energy is too high.", "A label such as Br1 counts that element's sites, in the structure's order.", "The formation energy is relative to bcc Rb, hcp Tl, solid Hg and solid Br₂.", "Our list of phases has no other structure of this formula, so none was compared.", "Without spin–orbit coupling, the gap in r²SCAN+rVV10 of a halide of Tl or Pb is typically about 10% too narrow."], "caution": "Some of these results are doubtful; see the notes after them.", "structure": {"cell": {"a": 15.228, "b": 11.198, "c": 8.819, "beta": 110.96}, "sites": [["Rb", "4e", 0, 0.1662, 0.25], ["Tl", "4e", 0, 0.6705, 0.25], ["Hg", "8f", 0.248, 0.4196, 0.1229], ["Br", "8f", 0.0951, 0.096, 0.6447], ["Br", "8f", 0.1639, 0.2063, 0.0949], ["Br", "8f", 0.1339, 0.4298, 0.4432]], "relaxed_in": "r²SCAN+rVV10", "before_relaxation": {"source": "a calculated one from the Alexandria database", "space_group": "C2/c", "cell": {"a": 15.293, "b": 14.192, "c": 7.948, "beta": 99.98}, "sites": [["Rb", "4e", 0, 0.1017, 0.25], ["Tl", "4e", 0, 0.6868, 0.25], ["Hg", "8f", 0.2172, 0.4071, 0.2636], ["Br", "8f", 0.1085, 0.105, 0.6689], ["Br", "8f", 0.1317, 0.264, 0.1085], ["Br", "8f", 0.158, 0.436, 0.5725]]}}, "values": {"formation_energy_eV_per_atom": -0.884, "energy_above_hull_meV_per_atom": 57, "cohesive_energy_eV_per_atom": 2.24, "band_gap_eV": 2.58, "gap_is_direct": false, "least_direct_gap_eV": 2.62, "density_g_per_cm3": 5.54, "volume_Å3_per_atom": 35.11, "magnetic_order": "none", "formation_energy_with_spin_orbit_eV_per_atom": -0.864, "band_gap_with_spin_orbit_eV": 2.55, "least_direct_gap_with_spin_orbit_eV": 2.58, "dimensions_of_bonding": 3, "is_polar": false, "nearest_neighbours_Å": {"Hg–Br": 2.53, "Rb–Br": 3.28, "Tl–Br": 3.28}, "neighbours": {"Rb": "8 Br at 3.28 to 3.65 Å", "Tl": "6 Br (2 at 3.28, 2 at 3.44 and 2 at 3.46 Å) [2 more Br at 4.09 Å]", "Hg": "4 Br (3 at 2.53 to 2.68 and 1 at 3.05 Å) [HgBr₄, with angles of 80 to 142°]", "Br1": "1 Hg at 2.54 Å, 1 Tl at 3.28 Å and 2 Rb at 3.35 and 3.54 Å", "Br2": "2 Hg at 2.68 and 3.05 Å, 1 Rb at 3.28 Å and 1 Tl at 3.46 Å", "Br3": "1 Hg at 2.53 Å, 1 Tl at 3.44 Å and 1 Rb at 3.65 Å"}, "lowest_mixture_of_other_formulas": [{"formula": "RbHgBr3", "space_group": "Pnma", "share_of_atoms": 0.5, "formation_energy_eV_per_atom": -1.157, "structure_is_by_analogy": true}, {"formula": "TlHgBr3", "space_group": "Pnma", "share_of_atoms": 0.5, "formation_energy_eV_per_atom": -0.725, "structure_is_by_analogy": true}], "energy_above_that_mixture_meV_per_atom": 57}, "notes_on_the_results": {"notes": ["DFT reaches this structure both by itself and after a learned potential has taken the relaxation's first steps. No distortion of lower symmetry was looked for, except any that an order of spins or orbitals brings, so the crystal may be unstable against one.", "The crystal's relaxation moved far from the starting structure.", "Through its 6 Br, Tl shares edges with 4 Hg. Through its 4 Br, Hg shares edges with 2 Tl and 1 Hg. That count leaves out Rb.", "No moments survive from a start with parallel spins.", "The band gap is indirect, from the zone-boundary point k = (0, 0, 0.5) to Γ. The least direct gap lies at Γ. Here k is in the reciprocal axes of the conventional cell."], "on_the_method": {"known_error": "On compounds with a large volume per atom in our tests, it missed measured formation enthalpies by 0.06 eV per atom and volumes by 1.7% on average. Its competing phases and elements may have used any of our builds. Put on one zero, their energies agreed within 0.13 meV per atom in nine of ten, but about one magnetic run in fifty ended in another state."}}, "run_times": {"relaxation_and_ground_state": ["The learned potential PET-MAD, first guess at the structure, which DFT may not use (20 atoms): 14 s on 4 vCPUs (AMD EPYC).", "Our DFT code, r²SCAN+rVV10 single point, 2 runs (20 atoms, 12 k-points, spin-polarised): 11 to 20 s each on 16 vCPUs (Intel Xeon).", "Our DFT code, r²SCAN+rVV10 single point (20 atoms, 12 k-points): 29 s on 4 vCPUs (Intel Xeon).", "Our DFT code, r²SCAN+rVV10 relaxation, 4 runs (20 atoms): from 7 s (60 k-points, 2 steps) to 58 s (12 k-points, 13 steps) on 16 vCPUs, summing to 1.9 min.", "Our DFT code, r²SCAN+rVV10 single point with band energies, 3 runs (20 atoms, 18 k-points): from 5 s (bands at 15 k-points) to 36 s (bands at 44 k-points) on 16 vCPUs, summing to 47 s.", "Our DFT code, r²SCAN+rVV10+SOC single point with band energies (20 atoms, 12 k-points, bands at 11 k-points): 29 s on 16 vCPUs (Intel Xeon).", "Together these used 62 vCPU-minutes."]}}